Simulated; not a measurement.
{"formula": "Sc3Ag2Sn", "space_group": "Cmmm", "property": "electric field gradients and quadrupole couplings", "method": {"name": "r²SCAN", "program": "dft", "known_error": "In our tests on 74 crystals, 83 quadrupole couplings of various elements lay typically 10% from the measured ones, and within 25% four times in five, though small ones can be far off."}, "notes": ["The gradients are for atoms at rest. Vzz is the tensor's principal value of largest size. A coupling is the size of eQVzz/h, for the isotope's tabulated quadrupole moment Q (Stone, IAEA, INDC(NDS)-0833, 2021). A site's number counts its element's sites in the structure's order.", "Spin–orbit coupling is left out, which can move the gradients at and beside Sn. In our tests it moved some heavy elements' by next to nothing, and Bi's in Bi₂Se₃ by over half."], "caution": "Some of these results are doubtful; see the notes after them.", "values": {"sites": {"Sc1": {"Vzz_1e21_V_per_m2": -0.7, "asymmetry": 0.18, "Vzz_axis": "along b", "isotope": "45Sc", "quadrupole_coupling_size_MHz": 3.73, "highest_NQR_line_MHz": 0.797}, "Sc2": {"Vzz_1e21_V_per_m2": -0.61, "asymmetry": 0.77, "Vzz_axis": "along a", "isotope": "45Sc", "quadrupole_coupling_size_MHz": 3.25, "highest_NQR_line_MHz": 0.652}, "Ag": {"Vzz_1e21_V_per_m2": -2.7, "asymmetry": 0.13}, "Sn": {"Vzz_1e21_V_per_m2": 2.71, "asymmetry": 0.89}}}, "structure": {"cell": {"a": 4.742, "b": 14.336, "c": 3.682}, "sites": [["Sc", "2a", 0, 0, 0], ["Sc", "4i", 0, 0.3297, 0], ["Ag", "4j", 0, 0.1697, 0.5], ["Sn", "2c", 0.5, 0, 0.5]], "relaxed_in": "r²SCAN", "starting_structure": "a calculated one from the Alexandria database"}, "ground_state": {"method": "r²SCAN", "program": "dft", "energy_above_hull_meV_per_atom": 93, "magnetic_order": "none"}, "notes_on_the_results": {"notes": ["At Ag and Sn, a coarser mesh of k-points may change the gradient by up to a quarter, or by 0.04 × 10²¹ V/m² where it is small.", "Where the asymmetry is near 1, Vzz's sign and axis say little."]}, "run_times": {"this_property": ["r²SCAN single point with electric field gradients (6 atoms, 3,072 k-points): 18 s on 16 vCPUs (AMD EPYC).", "r²SCAN single point with electric field gradients (6 atoms, 1,500 k-points): 36 s on 4 vCPUs (AMD EPYC).", "Together these used 7.2 vCPU-minutes."]}}